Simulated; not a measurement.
{"material": "amorphous Zr₅₉Y₃₅Ti₆ oxide", "nominal_atomic_percent": {"O": 64.6, "Ti": 2.12, "Y": 12.39, "Zr": 20.88}, "how_its_cells_were_made": "The learned potential PET-MAD-S 1.6 cooled 6 melts of about 97 atoms (starting temperature 3600 to 4500 K) at 85 to 300 K/ps, with its pressure corrected to DFT's, to 45% of their starting temperature, and then to 300 K in a few ps. VASP, in r²SCAN+rVV10 without spin, then relaxed each glass's atoms and volume at 0 K. Springs kept the hot anions from pairing. So fast a quench leaves more disorder than a real glass has, and the composition may really crystallise or unmix.", "remarks": ["Some of these results are doubtful; see the notes after them."], "cell": "Number 3 of 5. One cell's values scatter about the glass's.", "atoms_in_the_cell": {"O": 64, "Ti": 2, "Y": 12, "Zr": 21}, "structure": {"method": "A learned potential's quench, last relaxed in r²SCAN+rVV10 by our DFT code.", "cubic_cell_side_angstrom": 10.695, "positions_angstrom": {"O": [[3.59, 3.83, 8.13], [4.5, 2.95, 2.15], [0.78, 8.25, 2.71], [6.88, 9.62, 5.34], [2.17, 4.11, 5.15], [8.89, 0.0, 7.76], [6.03, 10.55, 10.39], [2.07, 2.61, 2.98], [4.33, 9.72, 5.88], [6.47, 2.2, 8.27], [6.2, 7.67, 2.6], [6.25, 5.06, 8.04], [0.82, 9.9, 9.79], [2.05, 10.17, 4.27], [5.21, 4.15, 10.31], [7.15, 5.04, 3.32], [4.78, 5.37, 1.82], [5.29, 7.35, 5.25], [3.75, 0.73, 0.21], [9.98, 2.57, 3.33], [6.92, 10.22, 2.69], [0.83, 6.23, 4.93], [2.54, 8.21, 1.0], [10.24, 10.63, 5.01], [7.67, 5.07, 0.43], [6.3, 10.29, 7.94], [5.5, 7.9, 7.95], [7.94, 7.95, 9.47], [10.07, 5.91, 2.16], [2.5, 2.88, 10.29], [3.97, 5.98, 6.73], [4.52, 4.69, 4.52], [7.71, 6.42, 6.22], [0.92, 1.94, 8.18], [8.84, 2.46, 9.55], [3.78, 1.99, 6.21], [7.29, 2.52, 2.75], [9.07, 5.07, 8.92], [3.07, 8.15, 8.5], [4.32, 9.7, 2.3], [2.34, 5.56, 2.71], [1.55, 10.69, 1.73], [6.76, 2.33, 0.3], [2.41, 7.86, 5.99], [0.92, 4.76, 7.85], [9.31, 5.04, 4.51], [1.05, 9.97, 7.04], [3.47, 0.28, 8.33], [3.51, 7.78, 3.5], [9.72, 0.12, 2.54], [8.99, 8.24, 4.32], [5.17, 7.95, 10.59], [10.23, 7.71, 7.23], [8.59, 10.54, 0.16], [8.74, 7.81, 1.4], [6.59, 3.44, 5.67], [9.63, 3.13, 6.32], [2.99, 5.94, 0.11], [1.3, 1.64, 5.56], [0.94, 4.54, 0.83], [8.08, 1.28, 5.23], [0.16, 7.34, 10.25], [4.96, 1.13, 4.08], [0.21, 1.81, 0.45]], "Ti": [[4.14, 7.92, 6.65], [2.46, 9.27, 2.59]], "Y": [[4.34, 5.81, 8.97], [8.88, 1.8, 1.27], [7.67, 8.44, 7.23], [6.04, 1.1, 6.15], [10.36, 9.44, 0.95], [6.99, 8.92, 0.83], [9.86, 5.51, 6.65], [4.49, 2.25, 9.32], [0.45, 8.47, 5.1], [5.36, 0.95, 1.81], [0.51, 4.42, 3.48], [0.16, 3.56, 9.63]], "Zr": [[1.05, 8.47, 8.42], [4.31, 7.23, 1.56], [2.7, 0.19, 6.3], [3.03, 4.13, 1.12], [0.73, 1.06, 3.47], [8.92, 6.55, 10.34], [6.3, 4.07, 1.68], [1.18, 6.59, 1.25], [8.19, 3.28, 4.46], [7.27, 3.88, 9.34], [5.98, 5.37, 6.01], [2.06, 3.35, 7.02], [8.47, 6.59, 3.21], [3.79, 2.85, 4.21], [8.41, 10.27, 4.12], [1.83, 0.89, 10.42], [5.39, 9.03, 3.99], [4.76, 9.51, 9.14], [7.63, 0.68, 9.21], [10.15, 1.22, 6.68], [2.88, 6.12, 4.79]]}}, "density": {"method": "The volume that VASP's r²SCAN+rVV10 gave after the learned potential's quench.", "known_error": "It was 4% from the measured density (root mean square) in 45 oxide glasses and dense films.", "g_per_cm3": 5.57}, "thermal_conductivity": {"method": "Calculated by the harmonic theory of Allen and Feldman, in r²SCAN+rVV10 without spin, by our plane-wave PAW DFT code. That relaxed the cell's atoms again at its volume, to 0.003 eV/Å, and found its force constants by perturbation theory, at 500 eV and Γ. They were interpolated to 4×4×4 wavevectors, with the long-ranged forces of the Born charges. A mode's diffusivity sums its couplings to the others by the heat flux, and we gave that sum's delta function a Gaussian's standard deviation of 1.1 meV, which is four spacings of the lower half of the modes. The modes have Bose–Einstein statistics, and the structure is frozen at every temperature. Anharmonicity, the long free paths of sound waves, any electrons' heat and a film's interfaces are left out.", "known_error": "It usually reads low, and it failed its check on films. For about 55 bulk oxide glasses at room temperature, it gave a median 0.8 of the measured value, and 0.65 to 1.1 for eight in ten. About a quarter of those were measured as diffusivities, which we multiplied by our own heat capacities. For 19 oxide and nitride films the median was 0.8 too, but that range was 0.5 to 1.6, and it predicted the changes between one laboratory's films no better than assuming none. In–Zn and In–Ga–Zn oxides read 0.45 to 0.75, and no oxide of Hf or Zr could be checked. Other temperatures are nearly unchecked, and the cold values can be much lower still, as Si₃N₄'s was at 100 K.", "at_300_k_w_per_m_k": 1.02, "along_x_y_and_z_at_300_k_w_per_m_k": [1.07, 1.07, 0.921], "by_temperature_w_per_m_k": {"100 K": 0.49, "150 K": 0.702, "200 K": 0.85, "250 K": 0.952, "300 K": 1.02, "400 K": 1.11, "500 K": 1.15, "600 K": 1.18}}, "dielectric_response": {"method": "Perturbation theory in r²SCAN+rVV10 by our DFT code, on a shifted 2×2×2 mesh, with the ions' part from the harmonic modes at Γ. One soft mode can dominate that part in a cell.", "known_error": "These weren't themselves checked against measurements. In 356 oxide cells both constants were a median 2% above those of a method in VASP, whose static constant erred by about 25% against measured oxides. That one was 1.6 to 1.8 times too high for five of nine films with much La or Zr, and only 0.4 to 0.6 of the four highest measured constants, those of Nb₂O₅, SrTa₂O₆, LaLuO₃ and a bismuth borate.", "electronic_dielectric_constant": 4.67, "static_dielectric_constant": 24.8, "mean_born_charges_e": {"O": -2.54, "Ti": 4.8, "Y": 3.94, "Zr": 5.05}}, "notes_on_the_results": {"remarks": ["2 of the 6 melts showed Bragg peaks at first, and ended amorphous only when cooled again, faster.", "1 of the 6 melts ended with crystallites or stacked layers, and is left out."]}, "run_times": ["r²SCAN+rVV10 relaxation, perturbation theory with a field and Allen–Feldman sums in our DFT code (99 atoms): 743 s on 16 vCPUs (AMD EPYC)."]}